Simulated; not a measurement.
{"formula": "Ba8RhPd2In", "space_group": "P2/m", "property": "magnetic ground state among collinear orders", "method": {"name": "r²SCAN", "program": "dft", "known_error": "On metals with no moment on V to Ni or in an f shell in our tests, it told rightly whether a magnet has a net moment or is an antiferromagnet in 4 of 7, gave moments to 7 of 18 that have no magnetic order, and made weak magnets' moments several times too large. Its competing phases and elements may have used any of our builds. Put on one zero, their energies agreed within 0.13 meV per atom in nine of ten, but about one magnetic run in fifty ended in another state."}, "notes": ["The moments are spins alone, and a site's is that within a sphere whose radius is about 0.4 of its atom's shortest bond."], "caution": "Some of these results are doubtful; see the notes after them.", "structure": {"cell": {"a": 7.566, "b": 9.809, "c": 7.626, "beta": 91.48}, "sites": [["Ba", "2m", 0.2755, 0, 0.6914], ["Ba", "2n", 0.2966, 0.5, 0.6612], ["Ba", "4o", 0.2179, 0.2212, 0.181], ["Rh", "1a", 0, 0, 0], ["Pd", "2l", 0.5, 0.2418, 0.5], ["In", "1b", 0, 0.5, 0]], "relaxed_in": "r²SCAN", "starting_structure": "a calculated one from the Alexandria database"}, "values": {"magnetic_order": "ferromagnetic", "kind_of_order_is_decided_in_this_method": false, "net_moment_μB_per_formula_unit": 0.76, "magnetisation_T": 0.016, "site_moments_μB": {"In": 0.1}, "spin_polarisation_at_fermi_level_percent": -12, "list_of_orders": [{"order": "parallel spins", "energy_meV_per_magnetic_atom": 0}, {"order": "no moments", "energy_meV_per_magnetic_atom": 17.4}]}, "ground_state": {"method": "r²SCAN", "program": "dft", "energy_above_hull_meV_per_atom": 68}, "notes_on_the_results": {"notes": ["By their coarse meshes of k-points, the list's energies can be several meV off.", "The polarisation is averaged over about 0.1 eV, and is negative since it favours the minority spin.", "The magnetic order is undecided, since no order with opposed spins was tried. The values are for parallel spins. DFT often gives a metal weak moments that the real one lacks, so this one's may not be real.", "This is the lowest state found from two collinear starts. The list's distances and energies, per In, are from rougher runs with fewer k-points, on the structure relaxed from parallel spins. With the two compared states relaxed and with the full k-points, the best other state lies 16.8 meV per In higher. Most of the moment lies outside the spheres of the atoms that count as magnetic, so these energies aren't couplings between those atoms' spins."]}}